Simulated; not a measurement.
{"formula": "AgCuHgSiS4", "space_group": "I-4", "property": "Pockels effect", "method": {"name": "r²SCAN perturbation theory for χ⁽²⁾, the Raman tensors, the Born charges and the vibrations at Γ, in a clamped cell at 0 K and at low optical frequency", "program": "The DFT code, with our own scripts for combining those by Veithen, Gonze and Ghosez's formula", "known_error": "The error of these figures isn't known, since our tests against measurement counted no such run."}, "notes": ["Copper's filled 3d levels lie too high in r²SCAN, which often makes the gap far too narrow, so the electrons' response may be several times too large.", "The values leave out spin–orbit coupling.", "The remaining notes are on the crystal's structure and ground state.", "r²SCAN puts Cu's and Ag's filled d levels too high, so such a compound's gap is typically 0.6 to 1.1 eV too narrow, and can close."], "caution": "Some of these results are doubtful; see the notes after them.", "values": {"largest_r_pm_per_V": null, "largest_n3r_pm_per_V": null, "largest_n3r_over_the_permittivity_along_the_field_pm_per_V": null}, "structure": {"cell": {"a": 5.574, "c": 10.657}, "sites": [["Ag", "2a", 0, 0, 0], ["Cu", "2b", 0, 0, 0.5], ["Hg", "2c", 0, 0.5, 0.25], ["Si", "2d", 0, 0.5, 0.75], ["S", "8g", 0.197, 0.2662, 0.6277]], "relaxed_in": "r²SCAN", "starting_structure": "a calculated one from the Open Quantum Materials Database"}, "ground_state": {"method": "r²SCAN", "program": "dft", "energy_above_hull_meV_per_atom": 7, "magnetic_order": "none"}, "notes_on_the_results": {"notes": ["This run failed a check, so its figures are only in these notes, as calculated, and aren't given as values. In r²SCAN the least direct gap is only 0.62 eV, which is too small for us to rely on a response of third order.", "The electrons' response keeps r²SCAN's own gap, which is about 0.6 eV on its k-mesh, though a mesh can miss the band edges. The cell is clamped, as above its acoustic resonances, so the part that a piezoelectric strain adds is left out.", "r in pm/V, with its electrons' and its ions' parts in brackets, and x, y and z along a, b and c: r₄₁ = −4.97 (−1.80, −3.17), r₆₃ = −4.79 (−1.58, −3.21), r₅₁ = +1.86 (+0.88, +0.97), r₁₃ = +0.96 (+0.77, +0.18), and symmetry gives the rest.", "The largest coefficient for any polarisation of the light and direction of the field is 5.98 pm/V, for light polarised at θ = 53° from z and φ = −39° from x, and a field at θ = 59° from z and φ = −30° from x. The clamped permittivity along that field is 14.1.", "Of that coefficient, taken as positive, the electrons give +2.21 pm/V and the ions +3.77. The ions' largest parts come from the vibrations at 152 cm⁻¹ (+2.09 pm/V, with its kinetic energy 48% on S, 22% on Cu, 15% on Si and 10% on Hg) and 48 cm⁻¹ (+0.61 pm/V, with 57% on Hg, 25% on Ag and 10% on S).", "The electrons' refractive index n at low frequency is 2.893 for light polarised across c and 2.707 along it. A field E changes the refractive index n by −n³rE/2.", "The product n³r reaches 135 pm/V, for about the same light and field as r.", "The ratio of n³r to the clamped permittivity along the field reaches 11.3 pm/V, for light polarised at θ = 90° from z and φ = −39° from x, and a field along c. There n is 2.893, the clamped permittivity is 10.4, and r is 4.88 pm/V, of which the electrons give +1.70 pm/V and the ions +3.18. The ions' largest parts come from the vibrations at 48 cm⁻¹ (+1.85 pm/V, with its kinetic energy 57% on Hg, 25% on Ag and 10% on S) and 59 cm⁻¹ (+1.00 pm/V, with 41% on Ag, 38% on Cu and 14% on S)."]}, "run_times": {"this_property": ["r²SCAN DFPT Raman tensors and χ⁽²⁾ with their ground state (8 atoms, 4×4×4 k-mesh, 8×8×8 k-mesh for the density and further k-points of its own for the field's response): 3.9 min on 16 vCPUs (AMD EPYC).", "r²SCAN DFPT Γ-point phonons, permittivity and Born charges with their ground state (8 atoms, 245 k-points, 980-point k-mesh for the density and further k-points of its own for the field's response): 62 s on 16 vCPUs (AMD EPYC).", "Together these used 78 vCPU-minutes."]}}